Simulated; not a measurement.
{"formula": "SrLa3Rh8", "space_group": "R3m", "property": "Bader charges", "method": {"name": "r²SCAN, with Bader's analysis of the density", "program": "our DFT code", "known_error": "In our tests on over 100 crystals, our DFT code's and VASP's mean charges of an element differed by 0.01 e in the median, and by about 0.3 e at most, in perchlorates, where our DFT code's match a calculation with all the electrons."}, "notes": ["A Bader charge is not an oxidation state: in a salt it's usually smaller, and in an alloy it also counts how the atoms share the space.", "Our own script averages the atoms' charges, and gives any maximum of the density on a bond between two like atoms of a non-metal or metalloid to those atoms.", "Electrons between the atoms, as in an electride, count as an atom's unless the density has a maximum there."], "structure": {"cell": {"a": 5.417, "c": 26.538}, "sites": [["Sr", "3a", 0, 0, 0], ["La", "3a", 0, 0, 0.1239], ["La", "3a", 0, 0, 0.5011], ["La", "3a", 0, 0, 0.627], ["Rh", "3a", 0, 0, 0.3129], ["Rh", "3a", 0, 0, 0.813], ["Rh", "9b", 0.166, 0.834, 0.3971], ["Rh", "9b", 0.1674, 0.8326, 0.8956]], "relaxed_in": "r²SCAN", "starting_structure": "a calculated one from the Alexandria database"}, "values": {"mean_charges_e": {"Sr": 1.25, "La": 1.39, "Rh": -0.68}, "mean_basin_volumes_Å3": {"Sr": 16.0, "La": 19.7, "Rh": 18.7}}, "ground_state": {"method": "r²SCAN", "program": "our DFT code", "energy_above_hull_meV_per_atom": 0, "magnetic_order": "none"}, "run_times": {"this_property": ["Our DFT code, r²SCAN single point with Bader charges (12 atoms, 500 k-points): 72 s on 4 vCPUs (AMD EPYC)."]}}